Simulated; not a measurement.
{"formula": "Fe3Zn4", "space_group": "I4/mmm", "property": "orbital make-up of the electronic states", "method": {"name": "r²SCAN, with Löwdin's projections of the states", "program": "our DFT code", "known_error": "In our tests on 61 crystals, our DFT code and VASP agreed within 0.05 eV on a centre and 1 point on a share nine times in ten, but another choice of orbitals often changes a share by 10 to 60% of itself, and typically moves a centre by 0.1 eV, or by 0.3 for an early metal's d and 0.7 for a metal's p."}, "notes": ["Our DFT code projects the states on free atoms' orbitals, made orthogonal by Löwdin's method, and our own script averages over energy, so counts and shares are approximate.", "A shell's centre is the mean energy of the middle 80% of its filled states, over all its element's atoms, and its marks are the means around their 10% and 90% points. Its count includes its share of the bonds, so a formally empty shell has one too.", "In our tests against measurement (in arXiv:1505.05245 and arXiv:2007.11150), r²SCAN put the d states of Zn and Cd 1.6 to 3.2 eV too high.", "Energies are from the Fermi level, and states are counted down to −12 eV, or −17 for Zn 3d. A shell may have gaps between its marks, so its centre is a mean and needn't be a level. Weight in a distant band can pull a mark far out, and the centre too.", "Densities of states are of both spins, and are converged to about 5%, except beside narrow peaks and in dips. Those at the Fermi level are averaged over about 0.1 eV, so beside a steep edge they take in its tail.", "The remaining notes are on the crystal's structure and ground state.", "r²SCAN puts the magnetic metals Cr, Fe and Co too low in energy beside many of their compounds, so one that has been made can seem unstable, most of all where that element is among its competing phases.", "r²SCAN can give a metal moments that are too large, or that the real one lacks, and can choose the wrong order."], "caution": "Some of these results are doubtful; see the notes after them.", "values": {"filled_shells": {"Fe 3d": {"electrons_per_atom": 6.8, "centre_eV": -2.76, "lower_mark_eV": -4.6, "upper_mark_eV": -0.8}, "Zn 3d": {"electrons_per_atom": 10.0, "centre_eV": -7.87, "lower_mark_eV": -8.6, "upper_mark_eV": -7.3}}, "states_at_the_fermi_level_per_eV_per_atom": 0.33, "mean_states_per_eV_per_atom_in_ranges_from_the_fermi_level": {"−1.5 to 0 eV": 0.56, "−0.3 to 0 eV": 0.4, "0 to 0.3 eV": 0.36, "0 to 1.5 eV": 0.53}, "shares_at_the_fermi_level_percent": {"Fe 3d": 57, "Zn 3d": 1, "the rest": 42}, "states_at_the_fermi_level_per_eV_per_atom_of_its_element": {"Fe 3d": 0.43, "Zn 3d": 0.007}}, "structure": {"cell": {"a": 2.565, "c": 27.443}, "sites": [["Fe", "2a", 0, 0, 0], ["Fe", "4e", 0, 0, 0.2854], ["Zn", "4e", 0, 0, 0.1445], ["Zn", "4e", 0, 0, 0.4303]], "relaxed_in": "r²SCAN", "starting_structure": "a calculated one from the Alexandria database"}, "ground_state": {"method": "r²SCAN", "program": "our DFT code", "energy_above_hull_meV_per_atom": 30, "magnetic_order": "ferromagnetic", "kind_of_order_is_decided_in_this_method": false}, "notes_on_the_results": {"notes": ["Within 1.5 eV of the Fermi level the density of states, per eV and atom and averaged over about 0.1 eV, is highest (0.83) at +1.35 eV. Within 1.5 eV of the Fermi level it is lowest (0.33) at the Fermi level.", "The rest of the states lies in shells that aren't named, such as most elements' outer s, or in no orbital, as between the atoms. At the Fermi level it is so large that the named shells are a poor description. Most metals' empty p shells aren't projected on, so their neighbours' counts and shares take in part of that weight.", "The remaining notes are on the crystal's structure and ground state.", "The crystal's relaxation moved far from the starting structure.", "The magnetic order is undecided, since the lowest states are too close to rank with confidence."]}, "run_times": {"this_property": ["Our DFT code, r²SCAN single point with density of states (7 atoms, 14×14×14 k-mesh, 26×26×26 k-mesh for the density of states, spin-polarised): 50 s on 16 vCPUs (AMD EPYC)."]}}